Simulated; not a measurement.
{"formula": "Ta2NbWB4", "space_group": "Amm2", "property": "relaxed structure and formation energy", "method": {"name": "r²SCAN", "program": "dft", "known_error": "On alloys and other crystals with few anions or none in our tests, it missed measured formation enthalpies by 0.05 eV per atom and volumes by 1.5% on average. Its competing phases and elements may have used one too. Put on one zero, their energies agreed within 0.13 meV per atom in nine of ten, but about one magnetic run in fifty ended in another state."}, "notes": ["A learned potential took the relaxation's first steps, and DFT finished it. No distortion of lower symmetry was looked for, except any that an order of spins or orbitals brings, so the crystal may be unstable against one.", "The values with spin–orbit coupling rest on a further run, with no atom moved. All the others leave it out.", "The hull is built from a list of measured and predicted phases of these elements, in the same method. Most of those were relaxed by a learned potential and then loosely by DFT, which in a few left the potential's cell as it was.", "In our tests the cohesive energies of 22 transition metals missed by 0.4 eV per atom on average, and a compound carries its elements' errors in proportion.", "The states at the Fermi level are averaged over about 0.1 eV.", "A label such as B1 counts that element's sites, in the structure's order.", "Our list of phases has no other structure of this formula, so none was compared."], "values": {"formation_energy_eV_per_atom": -0.762, "energy_above_hull_meV_per_atom": 0, "cohesive_energy_eV_per_atom": 7.65, "band_gap_eV": 0.0, "states_at_fermi_level_per_eV_per_atom": 0.27, "unenhanced_sommerfeld_coefficient_mJ_per_K2_per_mol_of_atoms": 0.63, "density_g_per_cm3": 12.84, "volume_Å3_per_atom": 11.02, "magnetic_order": "none", "formation_energy_with_spin_orbit_eV_per_atom": -0.759, "band_gap_with_spin_orbit_eV": 0.0, "states_at_fermi_level_with_spin_orbit_per_eV_per_atom": 0.28, "dimensions_of_bonding": 3, "is_polar": true, "nearest_neighbours_Å": {"B–B": 1.87, "W–B": 2.36, "Ta–B": 2.37, "Nb–B": 2.39}, "neighbours": {"Ta": "7 B at 2.37 to 2.53 Å, 3 W (2 at 2.89 and 1 at 2.95 Å), 3 Nb (2 at 2.90 and 1 at 2.97 Å) and 4 Ta (1 at 3.11, 1 at 3.17 and 2 at 3.26 Å)", "Nb": "7 B (4 at 2.39, 2 at 2.41 and 1 at 2.54 Å), 6 Ta (4 at 2.90 and 2 at 2.97 Å), 2 W at 3.14 Å and 2 Nb at 3.26 Å", "W": "7 B (4 at 2.36, 2 at 2.40 and 1 at 2.55 Å), 6 Ta (4 at 2.89 and 2 at 2.95 Å), 2 Nb at 3.14 Å and 2 W at 3.26 Å", "B1": "2 B at 1.90 Å (114° apart), 4 Ta at 2.39 Å and 3 Nb (2 at 2.41 and 1 at 2.54 Å)", "B2": "2 B at 1.87 Å (113° apart), 4 Ta at 2.37 Å and 3 W (2 at 2.40 and 1 at 2.55 Å)", "B3": "2 B at 1.87 and 1.90 Å (113° apart), 2 W at 2.36 Å, 2 Nb at 2.39 Å and 3 Ta (2 at 2.41 and 1 at 2.53 Å)"}, "lowest_mixture_of_other_formulas": [{"formula": "Ta3NbWB5", "space_group": "Amm2", "share_of_atoms": 0.833, "formation_energy_eV_per_atom": -0.788, "structure_is_from": "our own calculations"}, {"formula": "NbWB2", "space_group": "Amm2", "share_of_atoms": 0.167, "formation_energy_eV_per_atom": -0.634, "structure_is_from": "the Materials Project"}], "energy_above_that_mixture_meV_per_atom": 0}, "structure": {"cell": {"a": 6.282, "b": 3.255, "c": 8.623}, "sites": [["Ta", "4c", 0.2522, 0, 0], ["Nb", "2a", 0, 0, 0.2916], ["W", "2b", 0.5, 0, 0.2902], ["B", "2a", 0, 0, 0.5862], ["B", "2b", 0.5, 0, 0.5863], ["B", "4c", 0.2525, 0, 0.7067]], "relaxed_in": "r²SCAN", "before_relaxation": {"source": "a calculated one, made by putting other elements into a structure from the Materials Project or the Crystallography Open Database and relaxing it with the learned potential PET-OMat", "space_group": "Amm2", "cell": {"a": 6.317, "b": 3.27, "c": 8.647}, "sites": [["Ta", "4c", 0.2524, 0, 0], ["Nb", "2a", 0, 0, 0.2915], ["W", "2b", 0.5, 0, 0.291], ["B", "2a", 0, 0, 0.5866], ["B", "2b", 0.5, 0, 0.5871], ["B", "4c", 0.2527, 0, 0.7057]]}}, "notes_on_the_results": {"notes": ["The formation energy is relative to bcc Ta, bcc Nb, bcc W and α-rhombohedral B.", "No lower state came from starting with parallel or opposed spins."]}, "run_times": {"relaxation_and_ground_state": ["The learned potential PET-MAD, first guess at the structure, which DFT may not use (8 atoms): 10 s on 4 vCPUs (Intel Xeon).", "r²SCAN single point, 7 runs (8 atoms): from 9 s (400 k-points, light settings) to 22 s (1,024 k-points) on 4 vCPUs (AMD EPYC), summing to 1.9 min.", "r²SCAN single point, 4 runs (16 atoms, spin-polarised, light settings): from 13 s to 23 s (both of those: 200 k-points) on 16 vCPUs (AMD EPYC), summing to 70 s.", "r²SCAN relaxation (8 atoms, 432 k-points, 5 steps): 9 s on 16 vCPUs (AMD EPYC).", "r²SCAN single point with band energies (8 atoms, 540 k-points, bands at 396 k-points): 14 s on 16 vCPUs (AMD EPYC).", "r²SCAN single point with density of states (8 atoms, 300 k-points, 2,400-point k-mesh for the density of states): 14 s on 16 vCPUs (AMD EPYC).", "r²SCAN+SOC single point with density of states (8 atoms, 300 k-points, 2,400-point k-mesh for the density of states): 33 s on 16 vCPUs (AMD EPYC).", "Together these used 46 vCPU-minutes."]}}